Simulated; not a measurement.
{"material": "amorphous SiO₂/largely crystalline HfO₂ with an oxide layer of 50% Li and 50% Sr", "family": "dipole layers between amorphous silica and largely crystalline hafnia", "design": {"dopant": "Sr", "codopant": "Li", "share": 50}, "added_cations_1e14_per_cm2": {"Li": 3.63, "Sr": 3.63}, "method": "Learned potentials made this structure. NEP89 quenched the two films, and PET-MAD relaxed them, and then, with every mass set to 25 u, melted the middle of the stack at 5000 K, held it at 3200 K for 4.5 ps, cooled it to 1400 K in 9 ps and then to 100 K, and relaxed it. r²SCAN at 500 eV (PAW, Γ point, dipole correction) then relaxed it for up to 12 steps, towards 0.12 eV/Å. Atoms tagged 0 stayed where the potentials put them, and those tagged 2 moved as one body. The undoped stacks' and crystalline oxides' values were calculated beforehand in the DFT code, with the same PAW files. A threshold shift is the vacuum step of a blank, which is the same stack with a layer of HfO₂, less this stack's.", "check_against_measurements": "This method missed its check: for six elements, differences between mean shifts were 0.32 V off, where 0.25 was allowed and predicting no change gives 0.44. That supports a large change's direction, and not its size. The other quantities are unchecked. No measured shift was compared for Li. Measured with Sr alone, in other stacks: the most negative of five caps of unknown dose (Kirsch et al., Applied Physics Letters, 2008), whose shifts were 0.25 to 0.6 V in size (Sivasubramani et al., VLSI Symposium 2007).", "limits": "There is no silicon channel, gate metal or fixed charge, and the layer was put at the interface by hand. The potentials have no explicit long-range electrostatics. PET-MAD's energies favour large dipoles more than r²SCAN's do, so it probably exaggerates differences between layers. The slab's free faces can set its gap. The melt's height is fixed by an assumed volume for each oxide, which the added thickness mostly repeats.", "note": "This is one small glass. Its step scatters from glass to glass by 0.6 to 1.2 V, depending on the layer, so only the mean of many is a prediction. A state's shares are as the DFT code divides it among the atoms, and another division would give other shares.", "zero_of_the_shifts": "The blank only adds HfO₂ to HfO₂, which should shift nothing, yet its vacuum step lies 0.26 ± 0.05 V from that of the stack with no layer, for an unknown cause. So the zero of these shifts is unsure by about that much, and those from the blank were mostly more negative than the measured ones.", "threshold_shift_of_all_cells_V": {"mean": -0.884, "standard_error": 0.082, "cells": 128, "mean_from_the_stack_with_no_layer": -0.619}, "r2SCAN": {"vacuum_step_hafnia_less_silica_eV": 0.512, "slab_gap_eV": 3.787, "highest_filled_state_shares": {"Si": 0.0, "O": 0.95, "Hf": 0.05, "Sr": 0.0, "Li": 0.0}, "lowest_empty_state_shares": {"Si": 0.24, "O": 0.67, "Hf": 0.01, "Sr": 0.05, "Li": 0.03}, "threshold_shift_V": -2.425, "largest_force_left_eV_per_angstrom": 0.043, "dopants": {"Li": {"effective_coordination_number": 2.69, "oxygen_bond_angstrom": 1.856, "share_of_its_oxygens_on_Si": 0.83, "share_of_its_oxygens_on_Hf": 0.25}, "Sr": {"effective_coordination_number": 5.36, "oxygen_bond_angstrom": 2.533, "share_of_its_oxygens_on_Si": 0.57, "share_of_its_oxygens_on_Hf": 0.57}}, "Si_O_Si_bridges": 42, "oxygens_on_one_Si": 12, "O_O_bonds": 0}, "structure_from_the_learned_potentials": {"cell_angstrom": [10.5, 10.5, 28.0], "elements": "Si Si O O O O Si Si O Si Si Si O O Si O O O O O Si Si Si O Si Si O O Si Si O Si O O O O O Si Si O O O O O O O O O O O Si O Si O O O Si O O O Si O O O O O O O O Si Si O O O O O O O O Hf Hf O Hf Hf O O Hf O O Hf Hf O O O Hf O O O O O O O Hf O O Hf Hf Hf Hf O O Hf Hf O O O Hf Hf O O O O O O Hf O O Hf Hf O O O O Hf O O Hf O O O Hf O Hf O O O O Sr Li O Li Sr Sr Li O O Sr Li", "tags": "01010001011101111101010101100000111011110001101110110101101000011001101012222211222222211221121212121111111222211221222111212212121221111122111111111111111111", "positions_angstrom": [[0.085, 1.847, 6.153], [1.106, 8.215, 9.211], [5.733, 1.923, 8.816], [7.284, 6.883, 12.489], [9.48, 2.924, 5.522], [9.494, 8.159, 6.093], [8.336, 3.964, 6.149], [0.85, 10.285, 11.345], [6.788, 7.422, 5.863], [3.517, 1.469, 11.086], [6.878, 1.338, 9.721], [9.652, 10.229, 13.699], [6.843, 3.628, 5.574], [2.886, 4.458, 13.892], [5.344, 9.481, 10.306], [4.133, 1.8, 12.515], [5.968, 9.054, 11.757], [6.288, 4.391, 12.062], [8.656, 5.58, 6.044], [6.279, 8.372, 14.528], [0.212, 9.227, 6.444], [9.525, 4.581, 11.001], [4.4, 2.756, 8.42], [8.742, 3.617, 12.075], [8.275, 7.118, 6.525], [8.784, 7.066, 9.609], [1.566, 9.001, 10.546], [4.267, 8.167, 5.082], [3.259, 9.254, 5.832], [3.869, 7.798, 8.2], [1.657, 8.867, 5.721], [5.261, 3.991, 5.835], [9.784, 1.299, 13.739], [8.502, 5.626, 10.262], [2.172, 7.013, 13.664], [4.216, 2.88, 5.21], [6.654, 10.223, 9.63], [6.206, 5.758, 12.966], [5.072, 7.946, 15.446], [3.636, 2.686, 9.912], [1.594, 2.156, 5.604], [10.28, 0.24, 5.957], [2.362, 7.375, 8.628], [4.825, 8.181, 9.476], [0.557, 9.678, 12.89], [8.092, 7.309, 8.145], [8.342, 1.509, 9.075], [10.013, 0.211, 10.692], [6.86, 1.904, 11.231], [3.715, 9.208, 7.402], [7.225, 3.077, 12.308], [8.246, 8.265, 10.575], [5.203, 6.975, 5.761], [6.68, 5.315, 14.465], [8.313, 3.641, 7.729], [8.313, 9.472, 12.94], [7.465, 8.424, 12.036], [0.012, 2.103, 7.755], [10.403, 7.18, 9.533], [4.516, 6.73, 7.201], [3.172, 1.799, 5.881], [5.078, 5.465, 5.135], [3.427, 1.845, 7.492], [1.928, 1.063, 11.386], [9.981, 3.552, 9.823], [3.462, 0.288, 5.325], [4.916, 3.97, 7.447], [7.022, 2.52, 13.807], [9.627, 9.47, 15.145], [9.313, 2.744, 8.623], [3.365, 5.976, 13.897], [0.502, 9.185, 8.063], [2.978, 7.76, 17.426], [4.349, 4.252, 21.106], [1.872, 2.497, 22.863], [4.681, 6.002, 22.917], [9.931, 2.494, 22.918], [1.872, 5.999, 22.864], [8.207, 0.76, 17.274], [6.583, 3.66, 15.507], [3.238, 9.498, 21.39], [7.121, 9.5, 22.862], [5.826, 7.748, 22.492], [0.575, 4.244, 22.493], [4.349, 0.75, 21.106], [1.821, 7.749, 20.905], [0.574, 7.745, 22.492], [5.477, 7.75, 17.046], [0.422, 2.454, 19.179], [0.577, 0.745, 22.493], [8.489, 9.498, 21.39], [0.277, 3.88, 17.08], [5.659, 6.066, 19.0], [9.601, 0.746, 21.105], [4.213, 2.435, 17.464], [7.071, 7.745, 20.905], [4.176, 6.523, 15.319], [1.872, 9.497, 22.863], [0.417, 9.508, 19.054], [7.123, 6.0, 22.865], [5.586, 4.483, 17.1], [2.977, 5.961, 19.278], [6.882, 4.308, 18.787], [5.469, 0.651, 17.205], [8.22, 2.558, 19.248], [1.481, 7.718, 18.793], [1.543, 4.209, 18.736], [3.238, 6.001, 21.391], [5.824, 0.748, 22.493], [4.68, 9.498, 22.917], [7.119, 2.497, 22.862], [4.2, 9.574, 17.656], [9.534, 9.543, 17.488], [9.932, 5.996, 22.915], [1.821, 4.248, 20.907], [3.06, 4.248, 17.323], [8.488, 2.495, 21.391], [8.488, 5.996, 21.39], [4.678, 2.501, 22.918], [8.247, 9.49, 19.226], [2.963, 9.581, 19.27], [0.241, 0.764, 17.212], [9.599, 4.244, 21.106], [5.708, 2.545, 18.844], [3.238, 2.5, 21.39], [7.071, 0.747, 20.906], [2.971, 2.458, 19.209], [5.823, 4.249, 22.494], [9.573, 2.385, 17.663], [7.069, 4.249, 20.907], [8.024, 3.768, 16.932], [1.821, 0.75, 20.905], [9.6, 7.747, 21.103], [6.948, 7.746, 18.742], [8.127, 8.016, 17.111], [0.359, 8.006, 17.047], [6.841, 0.723, 18.751], [0.516, 5.958, 18.832], [4.35, 7.75, 21.104], [9.931, 9.495, 22.917], [1.584, 0.746, 18.816], [8.163, 5.944, 19.123], [4.154, 5.993, 17.642], [5.721, 9.423, 19.01], [4.665, 6.236, 12.88], [2.959, 0.748, 17.258], [4.196, 0.089, 10.481], [0.83, 3.053, 13.104], [7.957, 8.462, 15.253], [4.075, 9.256, 15.482], [1.09, 6.7, 12.237], [5.559, 0.392, 14.139], [1.651, 8.792, 15.154], [4.085, 3.113, 13.796], [0.258, 5.14, 11.809], [4.896, 2.571, 15.46], [9.554, 5.961, 16.973], [8.803, 10.065, 9.63]]}, "structure_after_r2SCAN": {"cell_angstrom": [10.5, 10.5, 28.0], "elements": "Si Si O O O O Si Si O Si Si Si O O Si O O O O O Si Si Si O Si Si O O Si Si O Si O O O O O Si Si O O O O O O O O O O O Si O Si O O O Si O O O Si O O O O O O O O Si Si O O O O O O O O Hf Hf O Hf Hf O O Hf O O Hf Hf O O O Hf O O O O O O O Hf O O Hf Hf Hf Hf O O Hf Hf O O O Hf Hf O O O O O O Hf O O Hf Hf O O O O Hf O O Hf O O O Hf O Hf O O O O Sr Li O Li Sr Sr Li O O Sr Li", "tags": "01010001011101111101010101100000111011110001101110110101101000011001101012222211222222211221121212121111111222211221222111212212121221111122111111111111111111", "positions_angstrom": [[0.085, 1.847, 6.153], [1.101, 8.216, 9.209], [5.733, 1.923, 8.816], [7.222, 6.841, 12.374], [9.48, 2.924, 5.522], [9.494, 8.159, 6.093], [8.336, 3.964, 6.149], [0.824, 10.288, 11.297], [6.788, 7.422, 5.863], [3.482, 1.455, 11.018], [6.889, 1.308, 9.678], [9.569, 10.217, 13.624], [6.843, 3.628, 5.574], [2.787, 4.455, 13.716], [5.319, 9.494, 10.249], [4.144, 1.744, 12.428], [5.916, 9.065, 11.7], [6.288, 4.331, 11.903], [8.656, 5.58, 6.044], [6.194, 8.317, 14.362], [0.212, 9.227, 6.444], [9.514, 4.561, 10.995], [4.4, 2.756, 8.42], [8.729, 3.59, 12.059], [8.275, 7.118, 6.525], [8.779, 7.047, 9.607], [1.56, 8.974, 10.552], [4.267, 8.167, 5.082], [3.259, 9.254, 5.832], [3.869, 7.798, 8.2], [1.657, 8.867, 5.721], [5.261, 3.991, 5.835], [9.653, 1.287, 13.69], [8.499, 5.596, 10.224], [2.168, 7.041, 13.357], [4.216, 2.88, 5.21], [6.642, 10.198, 9.557], [6.143, 5.697, 12.798], [4.966, 7.89, 15.254], [3.615, 2.706, 9.883], [1.594, 2.156, 5.604], [10.28, 0.24, 5.957], [2.362, 7.375, 8.628], [4.833, 8.161, 9.458], [0.494, 9.713, 12.836], [8.092, 7.309, 8.145], [8.342, 1.495, 9.024], [10.01, 0.17, 10.577], [6.891, 1.832, 11.192], [3.715, 9.208, 7.402], [7.212, 3.028, 12.245], [8.212, 8.244, 10.544], [5.203, 6.975, 5.761], [6.551, 5.27, 14.312], [8.313, 3.641, 7.729], [8.25, 9.46, 12.854], [7.391, 8.401, 11.99], [0.012, 2.103, 7.755], [10.404, 7.17, 9.54], [4.516, 6.73, 7.201], [3.172, 1.799, 5.881], [5.078, 5.465, 5.135], [3.427, 1.845, 7.492], [1.908, 1.042, 11.322], [9.99, 3.545, 9.815], [3.462, 0.288, 5.325], [4.916, 3.97, 7.447], [6.966, 2.482, 13.73], [9.532, 9.406, 15.032], [9.313, 2.744, 8.623], [3.303, 5.961, 13.65], [0.502, 9.185, 8.063], [2.823, 7.684, 17.197], [4.183, 4.173, 20.895], [1.706, 2.417, 22.653], [4.515, 5.922, 22.707], [9.765, 2.415, 22.707], [1.706, 5.92, 22.653], [8.055, 0.681, 17.058], [6.422, 3.628, 15.369], [3.072, 9.419, 21.18], [6.955, 9.421, 22.651], [5.66, 7.668, 22.281], [0.409, 4.165, 22.282], [4.183, 0.67, 20.896], [1.655, 7.67, 20.694], [0.408, 7.666, 22.281], [5.333, 7.673, 16.852], [0.257, 2.389, 18.956], [0.411, 0.666, 22.282], [8.323, 9.418, 21.18], [0.137, 3.78, 16.806], [5.49, 6.009, 18.814], [9.435, 0.667, 20.895], [4.05, 2.35, 17.281], [6.905, 7.666, 20.694], [4.077, 6.476, 15.082], [1.706, 9.418, 22.653], [0.262, 9.424, 18.858], [6.957, 5.921, 22.654], [5.434, 4.442, 16.928], [2.812, 5.887, 19.058], [6.723, 4.238, 18.608], [5.321, 0.573, 16.988], [8.06, 2.472, 19.036], [1.332, 7.626, 18.588], [1.389, 4.125, 18.518], [3.072, 5.922, 21.18], [5.658, 0.668, 22.282], [4.514, 9.419, 22.706], [6.953, 2.418, 22.652], [4.051, 9.497, 17.464], [9.391, 9.46, 17.305], [9.766, 5.916, 22.704], [1.655, 4.169, 20.697], [2.912, 4.169, 17.107], [8.322, 2.416, 21.181], [8.322, 5.917, 21.179], [4.512, 2.422, 22.708], [8.084, 9.426, 19.018], [2.801, 9.493, 19.055], [0.098, 0.684, 17.01], [9.433, 4.164, 20.896], [5.55, 2.47, 18.634], [3.072, 2.421, 21.18], [6.905, 0.668, 20.695], [2.806, 2.38, 18.996], [5.657, 4.17, 22.283], [9.42, 2.302, 17.45], [6.902, 4.17, 20.697], [7.873, 3.699, 16.754], [1.655, 0.671, 20.695], [9.433, 7.668, 20.892], [6.784, 7.675, 18.547], [7.973, 7.939, 16.921], [0.202, 7.898, 16.864], [6.696, 0.648, 18.544], [0.362, 5.856, 18.625], [4.184, 7.671, 20.893], [9.765, 9.416, 22.706], [1.422, 0.662, 18.613], [7.999, 5.867, 18.918], [4.002, 5.922, 17.443], [5.559, 9.352, 18.808], [4.607, 6.156, 12.629], [2.806, 0.664, 17.052], [4.16, 0.094, 10.355], [0.648, 3.16, 13.348], [7.863, 8.395, 15.096], [3.963, 9.189, 15.279], [1.094, 6.731, 11.945], [5.484, 0.377, 14.103], [1.549, 8.663, 15.008], [3.944, 3.069, 13.655], [0.211, 5.144, 11.831], [4.745, 2.531, 15.283], [9.363, 5.877, 16.824], [8.75, 10.0, 9.601]]}, "run_times": ["melt and quench of 2 cells with the learned potential PET-MAD, 64 runs (158 atoms): 2,682 to 5,552 s each on 4 vCPUs (AMD EPYC, Intel Xeon).", "r²SCAN relaxation, 128 runs (158 atoms): 75 to 1,528 s each on 16 vCPUs (AMD EPYC, Intel Xeon).", "HSE06 single point, 4 runs (158 atoms): 374 to 922 s each on 16 vCPUs (AMD EPYC, Intel Xeon)."]}